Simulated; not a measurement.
{"formula": "La3NiAl2O9", "space_group": "P-3m1", "property": "electric field gradients and quadrupole couplings", "method": {"name": "r²SCAN+U (U = 2.4 eV on Ni)", "program": "our DFT code", "known_error": "In our tests on 74 crystals, none a known magnet or with a U, 83 quadrupole couplings lay typically 10% from the measured ones, but small ones can be far off, and in four salts with nearly degenerate d orbitals Fe's Mössbauer splittings were mostly 1.6 to 3 times too large."}, "notes": ["The gradients are for atoms at rest. Vzz is the tensor's principal value of largest size. A coupling is the size of eQVzz/h, for the isotope's tabulated quadrupole moment Q (Stone, IAEA, INDC(NDS)-0833, 2021). A site's number counts its element's sites in the structure's order.", "The gradient at Ni is less sure than the known error says. In our repeats of gradients over 0.3 × 10²¹ V/m² that passed our other checks, our DFT code's and VASP's sizes differed by over a quarter at 17 of 48 sites of Ni and 12 of 44 of Ir, against 4% of all others.", "The gradients are those of the magnetic state, whose order, uneven filling of the orbitals or slight distortion can give a site a gradient or an asymmetry that the structure's symmetry forbids. Where it makes a site's atoms differ, the largest is given. An NQR line leaves out the hyperfine field of that order, which would split it.", "The remaining notes are on the crystal's structure and ground state.", "r²SCAN+U can choose the wrong magnetic order, or give one to a crystal that really has none."], "caution": "The crystal's structure or ground state is in some doubt; see the notes after the results.", "structure": {"cell": {"a": 5.375, "c": 6.609}, "sites": [["La", "1a", 0, 0, 0], ["La", "2d", "1/3", "2/3", 0.3409], ["Ni", "1b", 0, 0, 0.5], ["Al", "2d", "1/3", "2/3", 0.8415], ["O", "3e", 0.5, 0, 0], ["O", "6i", 0.1702, 0.8298, 0.6694]], "relaxed_in": "r²SCAN+U (U = 2.4 eV on Ni)", "starting_structure": "a calculated one from the Alexandria database"}, "values": {"sites": {"La1": {"Vzz_1e21_V_per_m2": 0.62, "asymmetry": 0.0, "isotope": "139La", "quadrupole_coupling_size_MHz": 3.09, "highest_NQR_line_MHz": 0.663}, "La2": {"Vzz_1e21_V_per_m2": 0.04, "asymmetry": 0.0, "isotope": "139La", "quadrupole_coupling_size_MHz": 0.22, "highest_NQR_line_MHz": 0.047}, "Ni": {"Vzz_1e21_V_per_m2": 0.28, "asymmetry": 0.0, "isotope": "61Ni", "quadrupole_coupling_size_MHz": 1.12, "highest_NQR_line_MHz": 0.558}, "Al": {"Vzz_1e21_V_per_m2": -0.15, "asymmetry": 0.0, "Vzz_axis": "along c", "isotope": "27Al", "quadrupole_coupling_size_MHz": 0.547, "highest_NQR_line_MHz": 0.164}, "O1": {"Vzz_1e21_V_per_m2": 1.67, "asymmetry": 0.28, "isotope": "17O", "quadrupole_coupling_size_MHz": 1.04, "highest_NQR_line_MHz": 0.306}, "O2": {"Vzz_1e21_V_per_m2": 6.43, "asymmetry": 0.0, "isotope": "17O", "quadrupole_coupling_size_MHz": 3.98, "highest_NQR_line_MHz": 1.19}}}, "ground_state": {"method": "r²SCAN+U", "program": "our DFT code", "energy_above_hull_meV_per_atom": 43, "magnetic_order": "ferromagnetic", "kind_of_order_is_decided_in_this_method": false}, "notes_on_the_results": {"notes": ["By Löwdin's projections, Al's p orbital along the axis of Vzz holds 0.47 electrons, and the two across it 0.46 each on average. These counts move charge from anions to cations, so they compare only between sites with like neighbours, and to about 0.03 electron. In our tests an imbalance of under 0.2 electron followed the gradient poorly.", "At La1, La2, Ni, O1 and O2, a coarser mesh of k-points may change the gradient by up to a quarter, or by 0.04 × 10²¹ V/m² where it is small.", "The remaining notes are on the crystal's structure and ground state.", "The magnetic order is undecided, since the lowest states are too close to rank with confidence.", "The Ni ions lie on a symmetry axis and, by a rough count from the net moment, may have their d level partly filled, and no run started from a Jahn–Teller distortion that alternates from ion to ion. So r²SCAN+U could have missed a gap that needs such a distortion, or an order of the orbitals or charges.", "The electrons with a U may settle in several states, and this is the lowest that a search found in this cell.", "The ground state's Fermi level lies about 0.3 eV below a gap of about 2.4 eV, with 1 hole between them for every 15 atoms.", "The crystal comes out as a metal with its U, which suits insulators: a U favours moments, and an order of charges or orbitals that would open a gap can be missed."]}, "run_times": {"this_property": ["Our DFT code, r²SCAN+U single point with electric field gradients, 2 runs (15 atoms, spin-polarised): 19 s (486 k-points) and 36 s (1,152 k-points) on 16 vCPUs (AMD EPYC).", "Our DFT code, r²SCAN+U single point (15 atoms, 486 k-points, spin-polarised): 23 s on 16 vCPUs (AMD EPYC).", "Together these used 21 vCPU-minutes."]}}